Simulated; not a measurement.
{"formula": "BaZrSi2O7", "space_group": "C2", "property": "effective masses", "method": {"name": "r²SCAN without spin–orbit coupling or phonons, as the bare bands' conductivity masses, averaged over each edge's carriers at 300 K", "program": "The DFT code and BoltzTraP2 26.3.1"}, "notes": ["A carrier's mass is the harmonic mean over directions.", "The distance to the next band is the least at one k-point, among the states within 0.1 eV of the edge.", "Coordinates of k are in the reciprocal axes of the conventional cell.", "The remaining notes are on the crystal's structure and ground state.", "The gap in r²SCAN is typically 20 to 30% too narrow, by our tests."], "caution": "Some of these results are doubtful; see the notes after them.", "structure": {"cell": {"a": 7.192, "b": 8.848, "c": 4.718, "beta": 98.82}, "sites": [["Ba", "2a", 0, 0, 0], ["Zr", "2a", 0, 0.5931, 0], ["Si", "4c", 0.2066, 0.2704, 0.4312], ["O", "2b", 0, 0.2029, 0.5], ["O", "4c", 0.1481, 0.77, 0.2739], ["O", "4c", 0.164, 0.4287, 0.2533], ["O", "4c", 0.2117, 0.6449, 0.7721]], "relaxed_in": "r²SCAN", "starting_structure": "a calculated one from the Alexandria database"}, "values": {"electron_mass_mₑ": 3.2, "electron_masses_by_direction_mₑ": {"at 16° from [101]": 2.0, "at 8° from [10−1]": 3.9, "along b": 5.4}, "electron_density_of_states_mass_mₑ": 3.1, "effective_density_of_conduction_states_at_300_K_per_cm3": 1.4e+20, "conduction_bottom_at": "zone-boundary point k = (0, 1, 0)", "distance_to_the_next_conduction_band_eV": 0.19, "hole_mass_mₑ": 3.4, "hole_masses_by_direction_mₑ": {"at 18° from [101]": 2.0, "along b": 3.7, "at 5° from [10−1]": 8.3}, "hole_density_of_states_mass_mₑ": 7.7, "effective_density_of_valence_states_at_300_K_per_cm3": 5.3e+20, "valence_top_at": "near k = (0.67, 0, −0.29)", "distance_to_the_next_valence_band_eV": 0.02}, "ground_state": {"method": "r²SCAN", "program": "dft", "energy_above_hull_meV_per_atom": 76, "magnetic_order": "none"}, "notes_on_the_results": {"notes": ["HSE06 puts the valence top at zone-boundary point k = (0, 1, 0.5), so the holes' masses may differ from these.", "The remaining notes are on the crystal's structure and ground state.", "The crystal lies 76 meV per atom above another structure of this formula, one built by analogy with a form of SrZrSi₂O₇, in space group P2_1/c."], "on_the_method": {"known_error": "We have no test on bands as narrow as its electrons' and holes', whose masses depend strongly on the functional, and whose real carriers often hop as small polarons."}}, "run_times": {"this_property": ["r²SCAN single point with band energies, 2 runs (11 atoms, 75 k-points): 12 s (bands at 1 k-point) and 22 s (bands at 113 k-points) on 4 vCPUs.", "r²SCAN single point with band energies, 4 runs (11 atoms, 75 k-points): from 11 s to 20 s (both of those: bands at 320 k-points) on 16 vCPUs (AMD EPYC), summing to 57 s.", "BoltzTraP2, band interpolation and Boltzmann transport (11 atoms, 5 bands, 601 irreducible k-points): 9 s on 4 vCPUs (AMD EPYC).", "Together these used 18 vCPU-minutes."]}}